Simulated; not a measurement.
{"formula": "BaLa2YRu", "space_group": "P4/mmm", "property": "relaxed structure and formation energy", "method": {"name": "r²SCAN", "program": "dft", "known_error": "On alloys and other crystals with few anions or none in our tests, it missed measured formation enthalpies by 0.05 eV per atom and volumes by 1.5% on average. Its competing phases and elements may have used any of our builds. Put on one zero, their energies agreed within 0.13 meV per atom in nine of ten, but about one magnetic run in fifty ended in another state."}, "notes": ["A learned potential took the relaxation's first steps, and DFT finished it. No distortion of lower symmetry was looked for, except any that an order of spins or orbitals brings, so the crystal may be unstable against one.", "The hull is built from a list of measured and predicted phases of these elements, in the same method. Most of those were relaxed by a learned potential and then loosely by DFT, which in a few left the potential's cell as it was.", "In our tests the cohesive energies of 22 transition metals missed by 0.4 eV per atom on average, and a compound carries its elements' errors in proportion.", "The states at the Fermi level are averaged over about 0.1 eV.", "Our list of phases has no other structure of this formula, so none was compared."], "values": {"formation_energy_eV_per_atom": -0.13, "energy_above_hull_meV_per_atom": 96, "cohesive_energy_eV_per_atom": 4.19, "band_gap_eV": 0.0, "states_at_fermi_level_per_eV_per_atom": 0.97, "unenhanced_sommerfeld_coefficient_mJ_per_K2_per_mol_of_atoms": 2.28, "density_g_per_cm3": 5.52, "volume_Å3_per_atom": 36.4, "magnetic_order": "none", "dimensions_of_bonding": 3, "is_polar": false, "nearest_neighbours_Å": {"La–Ru": 2.81, "Y–Ru": 2.87, "Ba–Y": 3.98}, "neighbours": {"Ba": "4 Y at 3.98 Å and 8 La at 4.02 Å [cuboctahedron]", "La": "2 Ru at 2.81 Å (180° apart), 4 La at 3.98 Å, 4 Ba at 4.02 Å and 4 Y at 4.02 Å", "Y": "2 Ru at 2.87 Å (180° apart) and 4 Ba at 3.98 Å", "Ru": "4 La at 2.81 Å and 2 Y at 2.87 Å"}, "lowest_mixture_of_other_formulas": [{"formula": "La4Ru", "space_group": "I4_1/amd", "share_of_atoms": 0.4, "formation_energy_eV_per_atom": -0.244, "structure_is_from": "Alexandria"}, {"formula": "Y5Ru2", "space_group": "C2/c", "share_of_atoms": 0.28, "formation_energy_eV_per_atom": -0.323, "structure_is_from": "the Materials Project"}, {"formula": "Ba", "share_of_atoms": 0.2}, {"formula": "La2Ru", "space_group": "Pnma", "share_of_atoms": 0.12, "formation_energy_eV_per_atom": -0.319, "structure_is_from": "OQMD"}], "energy_above_that_mixture_meV_per_atom": 96}, "structure": {"cell": {"a": 5.627, "c": 5.749}, "sites": [["Ba", "1a", 0, 0, 0], ["La", "2e", 0, 0.5, 0.5], ["Y", "1c", 0.5, 0.5, 0], ["Ru", "1d", 0.5, 0.5, 0.5]], "relaxed_in": "r²SCAN", "before_relaxation": {"source": "a calculated one from the Alexandria database", "space_group": "P4/mmm", "cell": {"a": 5.642, "c": 5.74}, "sites": [["Ba", "1a", 0, 0, 0], ["La", "2e", 0, 0.5, 0.5], ["Y", "1c", 0.5, 0.5, 0], ["Ru", "1d", 0.5, 0.5, 0.5]]}}, "notes_on_the_results": {"notes": ["The formation energy is relative to bcc Ba, double hcp La, hcp Y (ferromagnetic in r²SCAN, unlike the real metal; the moments lower that metal by about 40 meV per Y atom) and hcp Ru.", "No lower state came from starting with parallel or opposed spins."]}, "run_times": {"relaxation_and_ground_state": ["The learned potential PET-MAD, first guess at the structure, which DFT may not use (5 atoms): 8 s on 4 vCPUs (AMD EPYC).", "r²SCAN single point, 9 runs (5 atoms): from 5 s (192 k-points, light settings) to 17 s (192 k-points, spin-polarised, light settings) on 4 vCPUs, summing to 1.8 min.", "r²SCAN relaxation (5 atoms, 200 k-points, 6 steps): 30 s on 4 vCPUs (Intel Xeon).", "r²SCAN relaxation (5 atoms, 490 k-points, 5 steps): 10 s on 16 vCPUs (AMD EPYC).", "r²SCAN single point with band energies (5 atoms, 250 k-points, bands at 138 k-points): 14 s on 4 vCPUs (AMD EPYC).", "Together these used 13 vCPU-minutes."]}}